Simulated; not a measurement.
{"film": "amorphous Ga–Zn oxide (Ga:Zn = 1:2)", "defect": "one added H", "series": "Added H atoms in amorphous Ga–Zn oxide (Ga:Zn = 1:2), from site to site", "method": "Plane-wave PAW DFT in our DFT code, at the one k-point (¼, ¼, ¼) and at the film's own fixed lattice. r²SCAN found the structures, with the middle of a smooth cutoff at 330 eV in the searches and then at 540 eV. HSE06, DD-PBE0 and HISS are single points at those structures, at 510 eV. DD-PBE0 has 1/ε∞ = 0.302 of exact exchange, by the film's calculated ε∞, and HISS is a double range-separated hybrid. An even number of electrons was relaxed without spin, and then tested for a lower magnetic state in r²SCAN, but in the hybrids only at saddles with a narrow gap. \"HSE06, relaxed\" is no single point, but has each structure converged again in HSE06. At each charge DFT relaxed starting structures about the site, and for a full shell that stayed there a learned potential proposed more. The lowest form at the site was taken, which needn't be the lowest in the cell. Where hops were searched, it then settled, step by step, into any lower minimum that it reaches with its electrons kept, either over less than 0.2 eV or, if that minimum is no hop away, by a way no higher than its lowest hop. Values are for the settled form unless they say otherwise. H was searched throughout one sphere, of radius 3.5 Å about an O, so its forms lie at different places. At +1 it's a hydroxyl. At −1 it was searched as H⁻ on metal, and separately as a hydroxyl beside two electrons that metals trap within 4.2 Å of the H, and a level takes the lower of those in each method unless it says otherwise. That second search mostly began by drawing two metals together as the O between them made way. It had no learned potential, hops or settling, so how fast its form arises is unknown, and charge 0 wasn't started from it. A hop moves an O or H by over 1.5 Å to another site, or changes what an H is bonded to. It keeps any trapped electrons at every minimum and saddle on its way, and in r²SCAN has a barrier back of at least 0.15 eV. Its barrier is r²SCAN's highest saddle over the start, with no zero-point energy or correction for images. Where it has several, those within 0.1 eV of that one were tested too, and some lower ones, as where its prefactor is large. Its rate adds the waiting time over any of them that lengthens the wait by a quarter or more in some method. An untested one may still be the slowest. A rate is along that one way, and counts no time in any minimum but the start. A hop's end may fall further. A single hop may be undone, so these aren't the activation energies of diffusion. Climbing-image nudged elastic bands (NEBs) ran towards the likeliest neighbouring minima. A saddle was sought at each hump, and any that converged was relaxed down both sides, until saddles, or NEBs with no hump, joined the two ends, or a few rounds had run. The lowest hops found are given, with each sort of end in turn. Rates are from harmonic transition-state theory with quantum modes and no thermal expansion, times Skodje and Truhlar's tunnelling factor for a parabolic barrier. A prefactor is one saddle's rate divided by exp(−barrier/kT), so it includes the zero-point energy, which the barrier leaves out. Every method's rate has r²SCAN's prefactor, in which any other mode within 15 cm⁻¹ of zero counts as 15. The modes are the whole cell's, at the lower cutoff. Structures and charges are r²SCAN's. In, Ga and Zn count as bonded to O within 2.65, 2.35 and 2.5 Å, and to H within 2.45, 2.2 and 2.25. A bond to O is broken or made if it passes that by 0.15 Å on both sides. Coordinates are in Å from the O, the vacant site, the H or the middle of two H.", "film's_making": "The film is modelled by 7 cubic, periodic and stoichiometric cells of 156 atoms, with no surface and no hydrogen of their own. A learned potential cooled each from a melt, at 30 K/ps from 1,900 to 700 K, at no pressure. Most compositions were cooled more slowly, but those like this one then tend to crystallise. 1 more of this film's cells was dropped for beginning to crystallise. r²SCAN relaxed the cells to zero pressure, though a cube keeps a shear stress of about 1 GPa, and aged them: it put a vacancy (neutral, and +2) or a proton at each O, or a hydride beside each metal atom, relaxed, undid that and relaxed again, and kept any form that was over 0.04 eV lower with no O–O or metal–metal bond. A wider search can still find lower ones. A sputtered or ALD film isn't made so, and its structure may differ.", "known_errors": "At 34 sites r²SCAN's search was repeated with twice the effort and another seed. Of their 50 lowest barriers, 37 stayed within 0.05 eV. The rest moved by a median of 24%, and three several-fold, mostly as the defect began in another form. At the full cutoff and with opposite finite differences, 12 hops' r²SCAN prefactors moved by 0.08 of a decade (root mean square; 20%), but the harmonic approximation itself wasn't tested. Converged again in cells eight times as large, in r²SCAN at the lower cutoff, 61 barriers moved by 0.10 eV (root mean square; 12% of their mean), and most where the defect rearranges the film widely. Nine more had saddles whose filled level lay over r²SCAN's conduction edge or within 0.3 eV of it, and at least four of those ionised. Even with their electrons kept at the defect, the nine fell by 25% on average (17% in HSE06 at those structures), and two by over 75%. At the same structures, 31 r²SCAN barriers differed in VASP by 0.05 eV (root mean square; 6%). Against the RPA at the same structures, 36 barriers of defects with H were on average 12% lower in r²SCAN, and 7 to 8% in HSE06 and DD-PBE0, while HISS's scattered by 12%. For 24 of bare vacancies, the root mean square difference was 5% in HSE06 and DD-PBE0, 10% in r²SCAN and 14% in HISS. ", "lab_check": "We found no measurement of single hops in a film, or of H⁻'s, so only H⁺'s long-range diffusion was tested. For H⁺ in crystalline In₂O₃, HSE06's diffusivity at 450 °C was 6 times the measured one, within our bar of 30 times, but its activation energy was 44% (0.21 eV) too high, which misses our bar of 25%. In amorphous InGaZnO₄, HSE06's diffusivity (a geometric mean of eight cells) was off from four measured ones by a factor of 12 (from the logarithms' root mean square), within the bar of 30, being about 12 times too low at 100 °C and 19 times too high at 400. Its activation energy was 54% (0.44 eV) over the slope through those four, which misses the bar of 25%, and the other methods' were 46 to 68% over. The search was widened after the first comparison, in which HSE06 had a factor of 14 and 61%. The four are from one study, by way of a later paper's figure, of films rich in H whose ratio we took to be 1:1:1, and don't lie on one line: deuterium's slope up to 200 °C is 0.89 eV, and H's from 300 °C is 1.29. In crystalline ZnO, where we set no bar as measured slopes disagree, HSE06's diffusivity at 300 °C was about 85 times two measured ones, which traps may lower. Models of films' anneals and transistors' drift that were built on like calculations have missed their tests against measurements.", "cell": {"atoms": "Ga24 Zn48 O84", "side_Å": 12.67, "film's_density_g/cm³": 5.14}, "site": "cell 5, site 126, an O that was chosen at random, apart from its cell's others", "charges": [{"charge": "+1", "start": {"hydrogen_is": "a hydroxyl", "hydrogen": [{"nearest_O_Å": 0.99, "next_O_Å": 1.73, "between_those_O_Å": 2.68, "nearest_O's_metals": "Zn at 1.96 Å (4 O), Zn at 2.02 Å (4 O), Zn at 2.27 Å (4 O)", "Bader_charge_e": 0.62}]}, "search": "17 relaxations at neighbouring places, 36 NEBs and 43 saddles", "hops": [{"hop": "the proton moves to another O", "saddles_on_the_way": 4, "H_moves_Å": [3.67], "film's_change": {"furthest_move": "O by 1.87 Å", "move_over_0.5_Å": "2 O and 3 Zn", "bonds_broken": "1 Ga–O and 4 Zn–O", "bonds_made": "2 Ga–O and 3 Zn–O"}, "saddle": {"its_unstable_mode_moves_most": "H", "hydrogen": [{"nearest_O_Å": 1.007, "next_O_Å": 1.65, "between_those_O_Å": 2.58, "nearest_O's_metals": "Ga at 1.93 Å (5 O), Zn at 2.02 Å (5 O), Zn at 2.05 Å (4 O)", "Bader_charge_e": 0.61}], "atoms_within_3.5_Å_of_the_moving_H_xyz": "H 0.00 0.00 0.00; O 0.12 -0.96 -0.27; O -0.90 1.38 0.13; Zn -1.68 -0.60 -1.11; Zn 0.43 1.51 1.56; Ga 0.54 -2.12 1.21; O 0.61 -0.35 2.42; Zn 1.29 -1.01 -1.96; O 2.11 1.90 0.53; O 2.84 -0.78 -0.90; O -3.06 -0.62 0.27; Zn -2.76 1.33 0.90; O -2.38 0.56 -2.43; Ga 3.41 0.64 0.07; Zn 1.43 2.90 -1.29", "imaginary_wavenumber_cm⁻¹": 35}, "end": {"hydrogen_is": "a hydroxyl", "hydrogen": [{"nearest_O_Å": 0.971, "next_O_Å": 2.16, "between_those_O_Å": 2.62, "nearest_O's_metals": "Ga at 1.94 Å (5 O), Zn at 2.01 Å (4 O), Zn at 2.07 Å (5 O)", "Bader_charge_e": 0.58}]}, "end_over_the_start_eV": {"r²SCAN": 0.84, "HSE06": 0.91, "DD-PBE0": 0.93, "HISS": 0.98}, "barrier_eV": {"r²SCAN": 1.01, "HSE06": 1.08, "DD-PBE0": 1.11, "HISS": 1.19}, "barrier's_range_across_methods": {"eV": 0.18, "percent_of_their_mean": 16}, "zero-point_change_eV": -0.05, "other_saddles_that_slow_it": [{"over_r²SCAN's_highest_eV": {"r²SCAN": -0.01, "HSE06": -0.02, "DD-PBE0": -0.04, "HISS": -0.1}, "imaginary_wavenumber_cm⁻¹": 69, "zero-point_change_eV": -0.02, "prefactor_THz": {"100 °C": 45.0, "250 °C": 47.0, "400 °C": 49.0}}, {"over_r²SCAN's_highest_eV": {"r²SCAN": -0.11, "HSE06": -0.15, "DD-PBE0": -0.19, "HISS": -0.28}, "imaginary_wavenumber_cm⁻¹": 84, "zero-point_change_eV": -0.01, "prefactor_THz": {"100 °C": 9.3, "250 °C": 10.0, "400 °C": 11.0}}], "rates": {"100 °C": {"prefactor_THz": 32.0, "log10_of_the_rate_per_second": {"r²SCAN": -0.3, "HSE06": -1.2, "DD-PBE0": -1.6, "HISS": -2.5}, "range_in_decades": 2.2, "H's_rate_over_D's": 1.1}, "250 °C": {"prefactor_THz": 25.0, "log10_of_the_rate_per_second": {"r²SCAN": 3.5, "HSE06": 2.8, "DD-PBE0": 2.6, "HISS": 2.0}, "range_in_decades": 1.5, "H's_rate_over_D's": 1.1}, "400 °C": {"prefactor_THz": 23.0, "log10_of_the_rate_per_second": {"r²SCAN": 5.6, "HSE06": 5.1, "DD-PBE0": 4.9, "HISS": 4.4}, "range_in_decades": 1.1, "H's_rate_over_D's": 1.0}}, "notes": ["At the saddle, a run in relaxed HSE06 failed.", "At the end, relaxing in HSE06 led to another structure, with a move of 1.3 Å, so that has no value.", "Its rates, and H's over D's (in r²SCAN), count the other saddles given too, while the barrier and the prefactor beside them are those of r²SCAN's highest alone. A height over it is from single points at both saddles, as the search left them, with spin tested only at a narrow gap."]}, {"hop": "the proton moves to another O", "saddles_on_the_way": 3, "H_moves_Å": [3.67], "film's_change": {"furthest_move": "O by 2.00 Å", "move_over_0.5_Å": "4 O and 1 Zn", "bonds_broken": "2 Ga–O and 3 Zn–O", "bonds_made": "2 Ga–O and 1 Zn–O"}, "saddle": {"its_unstable_mode_moves_most": "H", "hydrogen": [{"nearest_O_Å": 1.122, "next_O_Å": 1.33, "between_those_O_Å": 2.42, "nearest_O's_metals": "Zn at 1.90 Å (4 O), Zn at 1.97 Å (4 O), Zn at 2.02 Å (5 O)", "Bader_charge_e": 0.61}], "atoms_within_3.5_Å_of_the_moving_H_xyz": "H 0.00 0.00 0.00; O -0.61 -0.88 -0.33; O 0.89 0.99 0.01; Zn 0.96 -0.75 -1.60; Zn -0.36 2.07 0.91; Zn -0.31 -2.64 0.34; Zn 2.69 0.65 0.51; Zn -2.38 -1.03 -1.17; O 2.64 -1.07 -0.68; O -0.08 0.09 -3.02; O -1.55 1.50 2.23; Zn -1.79 -0.52 2.66; O -1.51 -2.36 1.96", "imaginary_wavenumber_cm⁻¹": 398}, "end": {"hydrogen_is": "a hydroxyl", "hydrogen": [{"nearest_O_Å": 0.967, "next_O_Å": 2.46, "between_those_O_Å": 3.42, "nearest_O's_metals": "Zn at 1.97 Å (4 O), Zn at 1.99 Å (5 O), Zn at 2.06 Å (4 O)", "Bader_charge_e": 0.57}]}, "end_over_the_start_eV": {"r²SCAN": 0.79, "HSE06": 0.83, "DD-PBE0": 0.83, "HISS": 0.81, "HSE06, relaxed": 0.83}, "barrier_eV": {"r²SCAN": 1.21, "HSE06": 1.19, "DD-PBE0": 1.18, "HISS": 1.12, "HSE06, relaxed": 1.19}, "barrier's_range_across_methods": {"eV": 0.09, "percent_of_their_mean": 7}, "zero-point_change_eV": -0.06, "other_saddles_that_slow_it": [{"over_r²SCAN's_highest_eV": {"r²SCAN": -0.19, "HSE06": -0.12, "DD-PBE0": -0.1, "HISS": -0.04}, "imaginary_wavenumber_cm⁻¹": 112, "zero-point_change_eV": -0.02, "prefactor_THz": {"100 °C": 380.0, "250 °C": 440.0, "400 °C": 480.0}}, {"over_r²SCAN's_highest_eV": {"r²SCAN": -0.21, "HSE06": -0.16, "DD-PBE0": -0.16, "HISS": -0.11}, "imaginary_wavenumber_cm⁻¹": 131, "zero-point_change_eV": -0.01, "prefactor_THz": {"100 °C": 28.0, "250 °C": 30.0, "400 °C": 32.0}}], "rates": {"100 °C": {"prefactor_THz": 370.0, "log10_of_the_rate_per_second": {"r²SCAN": -1.8, "HSE06": -1.6, "DD-PBE0": -1.5, "HISS": -0.8, "HSE06, relaxed": -1.5}, "range_in_decades": 0.9, "H's_rate_over_D's": 2.9}, "250 °C": {"prefactor_THz": 200.0, "log10_of_the_rate_per_second": {"r²SCAN": 2.6, "HSE06": 2.8, "DD-PBE0": 2.8, "HISS": 3.2, "HSE06, relaxed": 2.8}, "range_in_decades": 0.6, "H's_rate_over_D's": 2.1}, "400 °C": {"prefactor_THz": 140.0, "log10_of_the_rate_per_second": {"r²SCAN": 5.0, "HSE06": 5.1, "DD-PBE0": 5.2, "HISS": 5.5, "HSE06, relaxed": 5.2}, "range_in_decades": 0.4, "H's_rate_over_D's": 1.7}}, "notes": ["Its rates, and H's over D's (in r²SCAN), count the other saddles given too, while the barrier and the prefactor beside them are those of r²SCAN's highest alone. A height over it is from single points at both saddles, as the search left them, with spin tested only at a narrow gap. Relaxed HSE06 takes HSE06's."]}, {"hop": "the proton moves to another O", "saddles_on_the_way": 1, "H_moves_Å": [2.14], "film's_change": {"furthest_move": "O by 2.11 Å", "move_over_0.5_Å": "5 O and 3 Zn", "bonds_broken": "1 Ga–O and 4 Zn–O", "bonds_made": "2 Ga–O and 4 Zn–O"}, "saddle": {"its_unstable_mode_moves_most": "H", "hydrogen": [{"nearest_O_Å": 1.173, "next_O_Å": 1.3, "between_those_O_Å": 2.32, "nearest_O's_metals": "Ga at 1.88 Å (5 O), Zn at 2.02 Å (4 O), Zn at 2.10 Å (4 O)", "Bader_charge_e": 0.59}], "atoms_within_3.5_Å_of_the_moving_H_xyz": "H 0.00 0.00 0.00; O -0.85 0.76 -0.28; O 0.76 -0.89 -0.57; Ga 0.35 0.80 -1.74; Zn -1.70 -1.14 0.04; Zn 2.29 -1.59 0.36; O 1.89 1.68 -1.23; O -2.07 -0.96 1.94; O 2.24 1.12 1.74; Zn -2.03 2.37 0.02; Zn 0.38 -2.74 -1.50; Ga 2.14 2.44 0.44; O -1.15 -3.08 -0.35", "imaginary_wavenumber_cm⁻¹": 1189}, "end": {"hydrogen_is": "a hydroxyl", "hydrogen": [{"nearest_O_Å": 0.967, "next_O_Å": 2.6, "between_those_O_Å": 2.86, "nearest_O's_metals": "Ga at 1.92 Å (5 O), Zn at 2.02 Å (4 O), Zn at 2.37 Å (5 O)", "Bader_charge_e": 0.57}]}, "end_over_the_start_eV": {"r²SCAN": 0.16, "HSE06": 0.2, "DD-PBE0": 0.2, "HISS": 0.22, "HSE06, relaxed": 0.2}, "barrier_eV": {"r²SCAN": 1.25, "HSE06": 1.28, "DD-PBE0": 1.31, "HISS": 1.38, "HSE06, relaxed": 1.28}, "barrier's_range_across_methods": {"eV": 0.13, "percent_of_their_mean": 10}, "zero-point_change_eV": -0.12, "rates": {"100 °C": {"prefactor_THz": 1100.0, "log10_of_the_rate_per_second": {"r²SCAN": -1.8, "HSE06": -2.3, "DD-PBE0": -2.6, "HISS": -3.6, "HSE06, relaxed": -2.3}, "range_in_decades": 1.8, "H's_rate_over_D's": 5.9}, "250 °C": {"prefactor_THz": 250.0, "log10_of_the_rate_per_second": {"r²SCAN": 2.4, "HSE06": 2.0, "DD-PBE0": 1.8, "HISS": 1.1, "HSE06, relaxed": 2.0}, "range_in_decades": 1.3, "H's_rate_over_D's": 3.1}, "400 °C": {"prefactor_THz": 130.0, "log10_of_the_rate_per_second": {"r²SCAN": 4.7, "HSE06": 4.5, "DD-PBE0": 4.3, "HISS": 3.8, "HSE06, relaxed": 4.5}, "range_in_decades": 1.0, "H's_rate_over_D's": 2.4}}}]}, {"charge": "−1", "start": {"hydrogen_is": "H on metal", "hydrogen": [{"nearest_O_Å": 2.533, "its_metals": "Zn at 1.66 Å (3 O), Ga at 1.72 Å (5 O)", "Bader_charge_e": -0.47}]}, "search": "40 relaxations at neighbouring places, 13 NEBs and 17 saddles", "ionising": "It can give electrons to the conduction band, as it becomes a hydroxyl. In r²SCAN the lowest such way found has its top 1.54 eV over the start. That is only an upper bound, and has no rate, since the band lies well over its true edge at this k-point.", "hops": [{"hop": "H moves among the metals", "saddles_on_the_way": 1, "H_moves_Å": [2.63], "film's_change": {"furthest_move": "O by 2.16 Å", "move_over_0.5_Å": "2 O and 7 Zn", "bonds_broken": "1 Ga–O and 6 Zn–O", "bonds_made": "7 Zn–O"}, "saddle": {"its_unstable_mode_moves_most": "H", "hydrogen": [{"nearest_O_Å": 2.552, "its_metals": "Zn at 1.58 Å (3 O), Zn at 2.15 Å (4 O)", "Bader_charge_e": -0.41}], "atoms_within_3.5_Å_of_the_moving_H_xyz": "H 0.00 0.00 0.00; Zn 0.67 -0.51 -1.34; Zn -1.47 0.24 1.55; Zn 0.19 -2.41 0.58; O -1.43 -1.73 1.22; Zn -2.24 -1.24 -0.67; O -0.72 2.06 1.89; Zn 2.05 -0.10 2.09; O 0.20 -2.59 -1.41; O 0.56 0.60 -2.85; O -0.86 2.72 -1.13; O 2.07 1.75 1.51; O 2.44 -1.35 -1.42; O 1.88 -2.10 1.46; O -3.15 0.19 0.48; Zn -1.15 1.50 -2.60; O -2.56 0.12 -2.25", "imaginary_wavenumber_cm⁻¹": 80}, "end": {"hydrogen_is": "H on metal", "hydrogen": [{"nearest_O_Å": 2.605, "its_metals": "Zn at 1.66 Å (3 O), Zn at 1.81 Å (3 O)", "Bader_charge_e": -0.45}]}, "end_over_the_start_eV": {"r²SCAN": 0.24, "HSE06": 0.21, "DD-PBE0": 0.14, "HISS": 0.03, "HSE06, relaxed": 0.21}, "barrier_eV": {"r²SCAN": 0.88, "HSE06": 0.94, "DD-PBE0": 0.9, "HISS": 0.87, "HSE06, relaxed": 0.93}, "barrier's_range_across_methods": {"eV": 0.07, "percent_of_their_mean": 8}, "zero-point_change_eV": -0.03, "rates": {"100 °C": {"prefactor_THz": 62.0, "log10_of_the_rate_per_second": {"r²SCAN": 1.9, "HSE06": 1.1, "DD-PBE0": 1.6, "HISS": 2.1, "HSE06, relaxed": 1.2}, "range_in_decades": 0.9, "H's_rate_over_D's": 1.3}, "250 °C": {"prefactor_THz": 59.0, "log10_of_the_rate_per_second": {"r²SCAN": 5.3, "HSE06": 4.7, "DD-PBE0": 5.1, "HISS": 5.4, "HSE06, relaxed": 4.8}, "range_in_decades": 0.7, "H's_rate_over_D's": 1.2}, "400 °C": {"prefactor_THz": 57.0, "log10_of_the_rate_per_second": {"r²SCAN": 7.1, "HSE06": 6.7, "DD-PBE0": 7.0, "HISS": 7.3, "HSE06, relaxed": 6.8}, "range_in_decades": 0.5, "H's_rate_over_D's": 1.1}}}, {"hop": "H moves among the metals", "saddles_on_the_way": 1, "H_moves_Å": [3.4], "film's_change": {"furthest_move": "O by 0.98 Å", "move_over_0.5_Å": "2 O, 2 Zn and 1 Ga", "bonds_broken": "2 Ga–O and 1 Zn–O", "bonds_made": "1 Ga–O and 2 Zn–O"}, "saddle": {"its_unstable_mode_moves_most": "H", "hydrogen": [{"nearest_O_Å": 2.311, "its_metals": "Ga at 1.74 Å (4 O), Zn at 1.98 Å (4 O), Ga at 2.17 Å (4 O)", "Bader_charge_e": -0.52}], "atoms_within_3.5_Å_of_the_moving_H_xyz": "H 0.00 0.00 0.00; Ga 1.37 -1.06 -0.20; Zn -1.46 -1.23 0.51; Ga -0.58 0.10 -2.09; O -2.01 -0.36 -1.07; O 2.16 0.47 0.68; O 0.32 -2.18 0.88; Ga 1.49 1.89 -0.42; O 0.82 -1.15 -2.07; O 0.36 2.40 0.95; O 0.51 1.66 -1.95; Ga 1.26 1.24 2.28; Ga -1.39 3.02 0.76", "imaginary_wavenumber_cm⁻¹": 82}, "end": {"hydrogen_is": "H on metal", "hydrogen": [{"nearest_O_Å": 2.243, "its_metals": "Ga at 1.52 Å (3 O), Ga at 1.85 Å (4 O)", "Bader_charge_e": -0.45}]}, "end_over_the_start_eV": {"r²SCAN": 1.01, "HSE06": 0.95, "DD-PBE0": 0.92, "HISS": 0.83, "HSE06, relaxed": 0.95}, "barrier_eV": {"r²SCAN": 1.49, "HSE06": 1.44, "DD-PBE0": 1.44, "HISS": 1.48, "HSE06, relaxed": 1.44}, "barrier's_range_across_methods": {"eV": 0.05, "percent_of_their_mean": 4}, "zero-point_change_eV": -0.01, "rates": {"100 °C": {"prefactor_THz": 88.0, "log10_of_the_rate_per_second": {"r²SCAN": -6.2, "HSE06": -5.5, "DD-PBE0": -5.5, "HISS": -6.1, "HSE06, relaxed": -5.5}, "range_in_decades": 0.7, "H's_rate_over_D's": 1.1}, "250 °C": {"prefactor_THz": 92.0, "log10_of_the_rate_per_second": {"r²SCAN": -0.4, "HSE06": 0.1, "DD-PBE0": 0.1, "HISS": -0.3, "HSE06, relaxed": 0.1}, "range_in_decades": 0.5, "H's_rate_over_D's": 1.1}, "400 °C": {"prefactor_THz": 93.0, "log10_of_the_rate_per_second": {"r²SCAN": 2.8, "HSE06": 3.2, "DD-PBE0": 3.2, "HISS": 2.9, "HSE06, relaxed": 3.2}, "range_in_decades": 0.4, "H's_rate_over_D's": 1.1}}}, {"hop": "from H on metal to a hydroxyl", "saddles_on_the_way": 1, "H_moves_Å": [1.78], "film's_change": {"furthest_move": "Zn by 0.95 Å", "move_over_0.5_Å": "1 Zn", "bonds_broken": "2 Ga–O and 2 Zn–O", "bonds_made": "1 Zn–O"}, "saddle": {"its_unstable_mode_moves_most": "H", "hydrogen": [{"nearest_O_Å": 1.305, "next_O_Å": 2.5, "between_those_O_Å": 2.81, "nearest_O's_metals": "Ga at 1.88 Å (4 O), Ga at 1.88 Å (4 O)", "its_metals": "Ga at 1.79 Å (4 O), Zn at 1.88 Å (3 O)", "Bader_charge_e": 0.04}], "atoms_within_3.5_Å_of_the_moving_H_xyz": "H 0.00 0.00 0.00; O 0.34 1.15 -0.51; Ga 1.37 -0.56 1.00; Zn -0.80 -1.70 -0.08; Ga -1.40 1.85 -0.62; Ga 1.65 0.61 -1.74; O 2.13 -0.97 -0.87; O -1.34 -1.26 -1.92; O 0.85 0.50 2.59; Zn -0.82 1.51 2.42; O -2.90 0.82 -0.46; O 2.96 0.46 1.14; O -1.56 2.77 1.03; O 0.51 -3.33 -0.50; O 0.75 0.39 -3.32; O -2.40 0.26 2.45; O 1.78 -2.01 2.21", "imaginary_wavenumber_cm⁻¹": 1231}, "end": {"hydrogen_is": "a hydroxyl", "hydrogen": [{"nearest_O_Å": 1.003, "next_O_Å": 2.57, "between_those_O_Å": 2.9, "nearest_O's_metals": "Ga at 1.94 Å (4 O), Ga at 1.94 Å (4 O)", "Bader_charge_e": 0.47}], "trapped_electrons": {"of_the_highest_filled_level": "Zn with 3 O has 17% (and gains 0.41 e), Ga with 4 O has 17% (and gains 0.69 e)", "closest_of_those_metals": "Zn–Ga at 2.55 Å, against 3.86 in the perfect film"}}, "end_over_the_start_eV": {"r²SCAN": 1.46, "HSE06": 1.42, "DD-PBE0": 1.47, "HISS": 1.55, "HSE06, relaxed": 1.42}, "barrier_eV": {"r²SCAN": 1.75, "HSE06": 1.78, "DD-PBE0": 1.84, "HISS": 1.93, "HSE06, relaxed": 1.78}, "barrier's_range_across_methods": {"eV": 0.18, "percent_of_their_mean": 10}, "zero-point_change_eV": -0.06, "rates": {"100 °C": {"prefactor_THz": 1600.0, "log10_of_the_rate_per_second": {"r²SCAN": -8.5, "HSE06": -8.9, "DD-PBE0": -9.6, "HISS": -10.9, "HSE06, relaxed": -8.9}, "range_in_decades": 2.4, "H's_rate_over_D's": 3.3}, "250 °C": {"prefactor_THz": 700.0, "log10_of_the_rate_per_second": {"r²SCAN": -2.1, "HSE06": -2.3, "DD-PBE0": -2.8, "HISS": -3.8, "HSE06, relaxed": -2.3}, "range_in_decades": 1.7, "H's_rate_over_D's": 2.1}, "400 °C": {"prefactor_THz": 500.0, "log10_of_the_rate_per_second": {"r²SCAN": 1.6, "HSE06": 1.4, "DD-PBE0": 1.0, "HISS": 0.2, "HSE06, relaxed": 1.4}, "range_in_decades": 1.3, "H's_rate_over_D's": 1.8}}}]}], "note_on_the_runs": "A run of rough relaxations has up to four, with the time of all and the steps of the longest.", "run_times": ["rough r²SCAN relaxations of a search, in our DFT code, 16 runs (157 atoms): 169 to 1,417 s each on 4 vCPUs (AMD EPYC, Intel Xeon).", "rough r²SCAN bands, with their saddles and descents, in our DFT code, 33 runs (157 atoms): 102 to 2,415 s each on 8 vCPUs (AMD EPYC, Intel Xeon).", "rough r²SCAN bands, with their saddles and descents, in our DFT code, 16 runs (157 atoms): 180 to 3,357 s each on 4 vCPUs (AMD EPYC, Intel Xeon).", "r²SCAN saddle search and single point, in our DFT code, 7 runs (157 atoms): 154 to 750 s each on 8 vCPUs (AMD EPYC, Intel Xeon).", "single points in HSE06, DD-PBE0, HISS, with the search for lower states, in our DFT code, 12 runs (157 atoms): 38 to 100 s each on one H100.", "r²SCAN relaxation and single point, in our DFT code, 6 runs (157 atoms): 121 to 438 s each on 8 vCPUs (AMD EPYC, Intel Xeon).", "HSE06 relaxation and single point, in our DFT code, 6 runs (157 atoms): 22 to 31 s each on one H100.", "the whole cell's rough r²SCAN force constants, by finite differences, in our DFT code, 13 runs (157 atoms): 150 to 197 s each on one H100.", "HSE06 saddle search and single point, in our DFT code, 5 runs (157 atoms): 28 to 49 s each on one H100.", "single points in r²SCAN, HSE06, DD-PBE0, HISS, with the search for lower states, in our DFT code, 7 runs (157 atoms): 39 to 50 s each on one H100."]}